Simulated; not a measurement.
{"what": "Modifying a surface, as before an etch: added O, on bare GaAs(110)", "coverage": "1 O atom in the cell, which is 0.7 per nm², or 1/6 for each (1×1) cell of the unreconstructed face", "series": "The coverage changes, through 1, 3, 6, 12, 18, 24 and 36 in the cell.", "method": "Plane-wave PAW DFT in our DFT code, with a smooth cutoff centred on 570 eV, a Γ-centred 3×3 mesh, a dipole correction, and Gaussian smearing of 0.02 eV, extrapolated to zero. Slabs and gases were relaxed in r²SCAN+rVV10. RPBE, rev-vdW-DF2 and HSE06 are single points on the r²SCAN+rVV10 structures and lattice, and of those only rev-vdW-DF2 has dispersion. The cell keeps the untreated lattice, so a modified layer can be strained. Energies have no zero-point, thermal or spin–orbit terms, and none is a barrier. Each slab's energy had a search for lower electronic states, spin-polarised ones included (a lighter one in HSE06). Each gas is the lowest of a few shapes, in each functional's own lowest spin, which needn't be the measured ground state.", "starting_surface": "Ga₃₀As₃₀, over 135.3 Å². The slab was cut from the bulk crystal, with 5 atomic layers and a bare, relaxed back. The lowest 2 are held.", "search": "Basin hopping with short anneals, on the learned potentials PET-MAD-XS and PET-MAD-S (1.6), which have no spin, tried 4,056 structures, with the added atoms on the surface, in its bonds and beneath it. The lowest structures on like materials were also tried here, first on a learned potential. The surface's own atoms could move, but none was added or lost. A structure didn't count if a molecule had come off, if two like added atoms had bonded, if one lay among the held atoms, or if it stood over 6 Å above the starting top. DFT calculated 11 of them and relaxed 5, with PET-MAD-S choosing the optimiser's steps. The lowest in this cell needn't be the real surface's form, nor one that it can reach.", "known_errors": "This kind's check against measurements passed for structures, and missed for energies and levels. In r²SCAN+rVV10, 25 bond lengths of adatoms on metals, Si and Ge were off by a mean 1.3% (0.03 Å), and the commonest site was right in all 30 layers, though for I on Ni(100) the lowest structure was a rebuilt one, and not the measured overlayer. It overbound H, O, Cl and I on metals by a mean 12% of the bond to the free atom (0.41 eV in 14 cases, against a mark of 8%), and by 28% in the four with a halogen. On those 14, rev-vdW-DF2 erred by 12% and RPBE by 5%. They take the lowest calculated coverage, which can be below the measured one. In r²SCAN+rVV10, eight changes of a work function, ionisation energy or electron affinity were off by a mean 38% (0.51 eV, against a mark of 25%), and 11 of 12 measured signs were right. The largest error was 87% (2.6 eV), for O on diamond, where the search found a rebuilt layer that the real surface needn't have. No binding energy was checked on a semiconductor. Against nine measured enthalpies of reactions among main-group gases, the bare electronic energies were off by a mean 2% (0.16 eV) in r²SCAN+rVV10, 8% in RPBE, 5% in rev-vdW-DF2 and 2% in HSE06. Against four of tungsten's fluorides, which also lack spin–orbit coupling, r²SCAN+rVV10 overbound by a mean 7% (0.9 eV). Removal energies haven't been checked against measurements, and aren't etch rates. They can jump by several eV between coverages, with how well the hole heals. Of about 1,600 whose remaining atoms another calculation also reached, a fifth were over 10% lower with the rest in its lowest known form. RPBE's removal energies can be far below the others'. In one test each on Si, TiN and HfO₂, relaxing the slabs in RPBE at its own volume raised them by 1, 5 and 19% (up to 0.65 eV), which closed under a fifth of that difference. A second search, twice as hard and from another seed, ended over 0.05 eV a cell above or below the first in 3 of 78 plain overlayers, and in 33 of 76 rebuilt layers. Those 33 differed by a median 3% of the mean reaction energy (0.04 eV), and four by over 10%. On the same structures and one k-point, VASP differed from our DFT code by a mean 0.7% in both 173 reaction energies (0.01 eV) and 100 removal energies (0.03 eV). Lower structures can still have been missed. A rebuilt layer's shift of levels depends on the structure that its search ended in, which all the methods share. In 76 such layers a second search moved it by a mean 22% (0.24 eV) in r²SCAN+rVV10, and by up to 2 eV, with a change of sign. It moved 78 plain overlayers' shifts by a mean 4%, and seven of those by 0.05 to 0.5 eV.", "lowest_structure_in_r²SCAN+rVV10": "Back bonds broken in the cell: 1. Added atoms that lie beneath a neighbour: 0. Atoms other than H, N, O, S and halogens that lie over 1.2 Å from the starting places that they best match: 1 As (up to 3.2 Å). New bonds among the surface's own atoms: 1 As–As.", "reaction_energies_eV (negative is downhill)": [{"reaction": "1/2 O₂(g) → O(surface)", "mean_from_the_starting_surface": {"r²SCAN+rVV10": -1.73, "RPBE": -1.7, "rev-vdW-DF2": -2.0, "HSE06": -1.5}, "methods_on_its_sign": "they agree"}, {"reaction": "O(g) → O(surface)", "mean_from_the_starting_surface": {"r²SCAN+rVV10": -4.56, "RPBE": -4.59, "rev-vdW-DF2": -5.08, "HSE06": -4.21}, "methods_on_its_sign": "they agree"}, {"reaction": "H₂O(g) → O(surface) + H₂(g)", "mean_from_the_starting_surface": {"r²SCAN+rVV10": 0.76, "RPBE": 0.66, "rev-vdW-DF2": 0.43, "HSE06": 1.12}, "methods_on_its_sign": "they agree"}], "taking_off_an_atom": {"about": "The energy to take one atom of the surface into the gas, alone or with ligands from within 5 Å. PET-MAD-S ranked up to 12 unlike atoms that have enough within that reach, mostly with only their own and the nearest others, and DFT relaxed what the easiest of those left behind. That had no further search, so each value is an upper bound on its reaction's energy in this cell. A lone atom was taken from a modified site. Bonds and moves are net changes, since a like atom can drop into the hole. Only these products were tried.", "from_this_surface": [{"leaves_as": "Ga(g)", "its_unpaired_electrons_in_r²SCAN+rVV10": 1, "energy_eV": {"r²SCAN+rVV10": 5.05, "RPBE": 4.3, "rev-vdW-DF2": 4.71, "HSE06": 4.76}, "methods_on_the_sign": "they agree", "bonds_cut": {"As–Ga": 3, "Ga–O": 1}, "net_bonds_gained_by_the_rest": {"As–As": 1}, "atoms_tried": 2, "largest_move_of_the_rest_Å": 1.12}, {"leaves_as": "GaO(g)", "its_unpaired_electrons_in_r²SCAN+rVV10": 1, "energy_eV": {"r²SCAN+rVV10": 6.55, "RPBE": 5.26, "rev-vdW-DF2": 5.89, "HSE06": 6.24}, "methods_on_the_sign": "they agree", "bonds_cut": {"As–Ga": 3, "Ga–O": 2}, "net_bonds_gained_by_the_rest": {"Ga–Ga": 1, "As–As": 1}, "its_ligands": "It had 1 of its 1 ligand already.", "atoms_tried": 3, "largest_move_of_the_rest_Å": 1.24, "with_the_rest_in_its_lowest_known_form": {"about": "Another calculation reached a lower structure of the remaining atoms, by taking Ga off the starting surface. Getting there from this one may take several hops, which weren't calculated.", "energy_eV": {"r²SCAN+rVV10": 5.06, "RPBE": 4.07, "rev-vdW-DF2": 4.69, "HSE06": 4.75}}}, {"leaves_as": "AsO(g)", "its_unpaired_electrons_in_r²SCAN+rVV10": 1, "energy_eV": {"r²SCAN+rVV10": 4.68, "RPBE": 3.66, "rev-vdW-DF2": 4.27, "HSE06": 4.38}, "methods_on_the_sign": "they agree", "bonds_cut": {"As–Ga": 2, "As–As": 1, "Ga–O": 3}, "net_bonds_gained_by_the_rest": {"Ga–Ga": 2}, "its_ligands": "It had none of its 1 ligand, and took 1 from other atoms.", "atoms_tried": 3, "largest_move_of_the_rest_Å": 1.01, "doubts": ["Some of these results are doubtful; see the notes after them."], "notes_on_the_results": {"doubts": ["It has little or no gap in r²SCAN+rVV10, and the mesh was chosen for a slab with one."]}}], "from_the_starting_surface": [{"leaves_as": "Ga(g)", "its_unpaired_electrons_in_r²SCAN+rVV10": 1, "energy_eV": {"r²SCAN+rVV10": 5.01, "RPBE": 3.89, "rev-vdW-DF2": 4.36, "HSE06": 4.7}, "methods_on_the_sign": "they agree", "bonds_cut": {"As–Ga": 3}, "net_bonds_gained_by_the_rest": {"As–As": 1}, "atoms_tried": 2, "largest_move_of_the_rest_Å": 1.27}]}, "the_modified_layer": {"about": "All in r²SCAN+rVV10, as means over each group. For the surface's own atoms, two numbers are the values before and after the modification. Bonds are judged by distance. A back bond joins two of the starting surface's atoms, other than H and terminal groups, and counts as broken once it's 25% longer or another atom has gone into it. ICOHP (more negative for a stronger covalent bond, and not a bond energy) and the bond order ICOBI come from our DFT code's own, still provisional projection, and compare only between bonds of the same elements. Bader's charges are left out where their basins are in doubt. Löwdin's depend on the projection, and show only trends.", "added_atoms": [{"atoms": "1 O, bonded to 3 Ga", "height_over_those_Å": 0.11, "Bader_charge_e": -1.28, "Löwdin_charge_e": -0.69, "O–Ga": {"length_Å": 1.972, "range_Å": [1.89, 2.01], "ICOHP_eV": -4.76, "ICOBI": 0.59}}], "lowest_and_highest_added_atom_over_the_starting_top_Å": [-0.88, -0.88], "mean_distance_to_the_nearest_like_added_atom_Å": {"O": 11.3}, "the_surface's_atoms": [{"atoms": "3 Ga, bonded to 1 O of the added atoms", "rise_Å": 0.18, "Bader_charge_e": [0.69, 0.97], "change_of_Löwdin_charge_e": 0.18, "back_bonds_an_atom": {"before": 3.3, "kept": 3.0, "broken": 0.3}, "kept_back_bonds": {"to": "As", "length_Å": [2.431, 2.535], "ICOHP_eV": [-5.27, -4.51], "ICOBI": [0.888, 0.786]}}], "broken_back_bonds_in_the_cell": 1}, "levels_eV": {"about": "The edges are the highest filled and lowest empty levels on the mesh, from the vacuum over the top face. The whole slab's are often states of its untreated back, so the upper half's take only levels with a third or more of their weight above about the starting slab's middle, and can jump by 1 eV or more as a level crosses that share. They are a thin slab's, which may be surface states, and aren't the bulk's ionisation energy or electron affinity.", "edges": {"r²SCAN+rVV10": {"before": {"whole_slab": [-5.17, -4.08], "upper_half": [-5.17, -4.08]}, "after": {"whole_slab": [-5.18, -4.31], "upper_half": [-5.18, -4.31]}}, "HSE06": {"before": {"whole_slab": [-5.33, -3.91], "upper_half": [-5.33, -3.91]}, "after": {"whole_slab": [-5.33, -4.07], "upper_half": [-5.33, -4.07]}}}, "rise_of_the_vacuum_level_over_the_held_atoms'_potential": {"r²SCAN+rVV10": -0.03, "RPBE": -0.02, "rev-vdW-DF2": -0.03, "HSE06": -0.03}}, "other_structures": {"others_that_r²SCAN+rVV10_relaxed_to_within_0.01_to_0.2_eV_a_cell": 1, "some_with_other_sites_or_bonds (which needn't be the next lowest)": [{"r²SCAN+rVV10_energy_above_this_one_eV_a_cell": 0.16, "added_atoms": "1 O bonded to 1 As and 1 Ga. Broken bonds of the surface's own: 1."}, {"r²SCAN+rVV10_energy_above_this_one_eV_a_cell": 1.22, "added_atoms": "1 O bonded to 1 As. Broken bonds of the surface's own: 0."}]}, "structure": {"about": "Relaxed in r²SCAN+rVV10, in Cartesian Å, and without its 36 deepest atoms.", "cell": [[11.98, 0.0, 0.0], [0.0, 11.295, 0.0], [0.0, 0.0, 28.0]], "added": ["O 9.98 1.23 9.58"], "others": ["As 9.98 9.87 11.47", "As 6.21 1.41 10.52", "As 1.78 1.41 10.52", "As 5.93 7.37 10.47", "As 2.06 7.37 10.47", "As 9.98 7.55 10.23", "Ga 8.42 0.04 10.03", "Ga 11.54 0.04 10.03", "Ga 3.99 0.39 9.92", "Ga 0.07 6.21 9.83", "Ga 7.91 6.21 9.83", "Ga 3.99 6.07 9.79", "Ga 6.04 2.73 8.45", "Ga 1.95 2.73 8.45", "As 11.93 4.22 8.38", "As 8.04 4.22 8.38", "Ga 9.98 2.66 8.35", "As 3.99 4.15 8.33", "Ga 1.99 8.50 8.25", "Ga 6.00 8.50 8.25", "As 3.99 9.91 8.23", "As 7.99 9.91 8.09", "As 11.97 9.91 8.09", "Ga 9.98 8.54 7.96"]}, "beyond_DFT": {"method": "The RPA is exact exchange and the random-phase approximation's correlation on PBEsol's orbitals, in our DFT code, as single points without spin on the r²SCAN+rVV10 structures, and rSE adds renormalised single excitations. The slabs have one shifted k-point, or 2×2 where that needed a large correction, and 10 Å or more of vacuum, and the response a cutoff of 200 eV, with our DFT code's own corrections for the mesh and that cutoff. A 2×2 mesh moved three such energies by at most 2%, and six with large corrections by 1 to 22% (about 0.02 eV at most). 400 eV moved three on Si(100) by about 1%. These values haven't been checked against measurements.", "k_mesh": "2×2", "reaction": "H₂O(g) → O(surface) + H₂(g)", "mean_from_the_starting_surface_eV": {"RPA": 0.78, "RPA+rSE": 0.3}}, "run_times": ["r²SCAN+rVV10 relaxation of the starting surface in our DFT code, with other functionals' single points (60 atoms): 781 s on 16 vCPUs (AMD EPYC).", "r²SCAN+rVV10 relaxations of a gas in our DFT code, with other functionals' single points, 7 runs (1 to 3 atoms): 29 to 1,024 s each on 8 vCPUs (AMD EPYC, Intel Xeon).", "relaxations with the treatment undone, on the learned potential PET-MAD-S (1.6): 18 s on 16 vCPUs (AMD EPYC).", "r²SCAN+rVV10 relaxations of the surfaces that products leave behind, in our DFT code, with other functionals' single points, 2 runs (59 atoms): 2,454 to 7,411 s each on 16 vCPUs (AMD EPYC).", "HSE06 single points in our DFT code, from r²SCAN+rVV10's states (60 atoms): 89 s on one H200.", "basin hopping on the learned potentials PET-MAD-XS and PET-MAD-S (1.6), 2 runs (61 atoms): 502 to 725 s each on 16 vCPUs (AMD EPYC).", "r²SCAN+rVV10 relaxations of a coverage's candidates in our DFT code, with other functionals' single points (61 atoms): 2,773 s on 16 vCPUs (AMD EPYC).", "relaxations with a learned potential, and not DFT (61 atoms): 1 s on one shared H100.", "HSE06 single points in our DFT code, from r²SCAN+rVV10's states (61 atoms): 8,377 s on 32 vCPUs (AMD EPYC 9755).", "the RPA on PBEsol's orbitals, in our DFT code, 6 runs (2 to 61 atoms): 11 to 271 s each on one H100."]}